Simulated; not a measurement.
{"material": "amorphous SiO₂/largely crystalline HfO₂ with an oxide layer of 50% La and 50% Li", "family": "dipole layers between amorphous silica and largely crystalline hafnia", "design": {"dopant": "La", "codopant": "Li", "share": 50}, "added_cations_1e14_per_cm2": {"La": 3.63, "Li": 3.63}, "method": "Learned potentials made this structure. NEP89 quenched the two films, and PET-MAD relaxed them, and then, with every mass set to 25 u, melted the middle of the stack at 5000 K, held it at 3200 K for 4.5 ps, cooled it to 1400 K in 9 ps and then to 100 K, and relaxed it. r²SCAN at 500 eV (PAW, Γ point, dipole correction) then relaxed it for up to 12 steps, towards 0.12 eV/Å. Atoms tagged 0 stayed where the potentials put them, and those tagged 2 moved as one body. The undoped stacks' and crystalline oxides' values were calculated beforehand in the DFT code, with the same PAW files. A threshold shift is the vacuum step of a blank, which is the same stack with a layer of HfO₂, less this stack's.", "check_against_measurements": "This method missed its check: for six elements, differences between mean shifts were 0.32 V off, where 0.25 was allowed and predicting no change gives 0.44. That supports a large change's direction, and not its size. The other quantities are unchecked. No measured shift was compared for Li.", "limits": "There is no silicon channel, gate metal or fixed charge, and the layer was put at the interface by hand. The potentials have no explicit long-range electrostatics. PET-MAD's energies favour large dipoles more than r²SCAN's do, so it probably exaggerates differences between layers. The slab's free faces can set its gap. The melt's height is fixed by an assumed volume for each oxide, which the added thickness mostly repeats.", "note": "This is one small glass. Its step scatters from glass to glass by 0.6 to 1.2 V, depending on the layer, so only the mean of many is a prediction. A state's shares are as the DFT code divides it among the atoms, and another division would give other shares.", "zero_of_the_shifts": "The blank only adds HfO₂ to HfO₂, which should shift nothing, yet its vacuum step lies 0.26 ± 0.05 V from that of the stack with no layer, for an unknown cause. So the zero of these shifts is unsure by about that much, and those from the blank were mostly more negative than the measured ones.", "threshold_shift_of_all_cells_V": {"mean": -0.989, "standard_error": 0.079, "cells": 128, "mean_from_the_stack_with_no_layer": -0.724}, "r2SCAN": {"vacuum_step_hafnia_less_silica_eV": -0.119, "slab_gap_eV": 3.592, "highest_filled_state_shares": {"O": 0.94, "Si": 0.0, "Hf": 0.06, "La": 0.0, "Li": 0.0}, "lowest_empty_state_shares": {"O": 0.14, "Si": 0.01, "Hf": 0.01, "La": 0.81, "Li": 0.03}, "threshold_shift_V": -1.246, "largest_force_left_eV_per_angstrom": 0.679, "dopants": {"La": {"effective_coordination_number": 5.61, "oxygen_bond_angstrom": 2.43, "share_of_its_oxygens_on_Si": 0.67, "share_of_its_oxygens_on_Hf": 0.52}, "Li": {"effective_coordination_number": 2.67, "oxygen_bond_angstrom": 1.983, "share_of_its_oxygens_on_Si": 0.82, "share_of_its_oxygens_on_Hf": 0.27}}, "Si_O_Si_bridges": 38, "oxygens_on_one_Si": 20, "O_O_bonds": 0}, "structure_from_the_learned_potentials": {"cell_angstrom": [10.5, 10.5, 29.0], "elements": "O O O O O Si Si O Si Si Si Si O O O O O O Si O O O Si O Si Si O Si Si O O O O O O Si O O O O Si O O O O Si Si Si O O O Si Si Si O O O O O O O Si O O O Si O O Si Si O O Hf O O O Hf Hf O O O O Hf O O Hf O O Hf O Hf O O O Hf O O O O O Hf Hf O O O O O O O Hf O O O O O O O Hf Hf Hf Hf O O O O O Hf O O Hf Hf O O Hf Hf O O Hf Hf O Hf Hf O O La Li La O O Li O O O O La Li Li O O La", "tags": "0001110111010010110000111011001110100011000101001010110000100111100011111221121121211121112222111222211222222112111211222111222222121121121112211111111111111111", "positions_angstrom": [[0.65, 7.372, 8.86], [7.923, 1.244, 9.089], [8.606, 9.774, 6.076], [2.21, 2.877, 13.198], [2.994, 0.137, 11.203], [7.746, 6.917, 10.303], [7.054, 9.508, 6.518], [8.437, 5.545, 10.965], [8.008, 2.822, 9.45], [3.796, 8.674, 14.558], [3.577, 5.791, 7.451], [9.103, 8.493, 15.516], [9.646, 9.429, 8.383], [1.666, 3.479, 5.524], [6.605, 7.55, 11.245], [0.365, 2.667, 7.622], [0.41, 5.229, 10.017], [2.536, 6.065, 11.391], [6.63, 6.561, 7.254], [2.725, 1.775, 7.145], [2.504, 6.864, 6.851], [7.392, 6.573, 8.698], [1.229, 2.94, 11.924], [5.874, 5.803, 14.019], [9.74, 4.581, 10.913], [6.426, 0.661, 8.826], [5.385, 0.466, 9.999], [6.745, 4.489, 14.3], [10.016, 9.482, 6.815], [9.395, 3.806, 5.751], [0.023, 4.011, 12.261], [9.009, 7.942, 10.377], [7.226, 3.766, 12.897], [0.58, 0.2, 6.632], [6.705, 3.033, 10.418], [1.262, 1.297, 7.635], [8.175, 3.65, 8.064], [7.003, 2.709, 5.824], [2.137, 3.491, 10.648], [2.147, 8.415, 14.78], [0.353, 3.848, 6.475], [1.536, 0.612, 9.064], [5.041, 6.431, 7.542], [5.643, 1.578, 12.687], [3.737, 4.37, 6.705], [1.451, 7.087, 15.601], [5.783, 1.675, 6.134], [3.136, 2.977, 6.14], [9.317, 3.152, 10.286], [4.432, 2.27, 5.407], [0.739, 1.422, 11.529], [7.929, 3.869, 6.477], [2.037, 5.126, 10.222], [1.487, 0.251, 10.67], [6.676, 9.743, 8.091], [6.801, 7.912, 6.349], [5.627, 1.62, 7.768], [6.175, 0.134, 5.692], [3.475, 6.4, 19.536], [0.434, 5.36, 7.092], [0.163, 8.031, 6.398], [10.258, 8.524, 9.585], [0.616, 9.377, 10.691], [4.708, 3.81, 11.935], [8.897, 9.244, 16.982], [0.928, 6.899, 7.305], [2.892, 5.455, 8.882], [7.207, 5.324, 6.367], [6.109, 3.05, 11.953], [8.814, 4.1, 16.162], [10.355, 7.435, 15.46], [7.918, 4.051, 17.538], [6.462, 7.367, 16.778], [1.601, 0.108, 21.58], [10.345, 8.213, 23.591], [6.774, 6.504, 19.975], [3.526, 8.306, 17.935], [3.348, 1.524, 22.064], [1.928, 5.696, 14.947], [7.409, 9.3, 19.61], [6.85, 0.155, 23.535], [5.863, 3.365, 15.063], [10.346, 6.773, 22.067], [7.663, 7.876, 15.09], [5.38, 0.922, 17.937], [5.638, 10.107, 19.569], [5.097, 7.888, 21.777], [1.839, 3.136, 17.959], [1.804, 10.262, 19.585], [2.751, 10.188, 17.676], [5.098, 9.361, 23.165], [8.609, 5.359, 21.581], [3.348, 0.155, 23.537], [8.594, 7.885, 21.779], [6.698, 2.489, 18.45], [3.236, 1.326, 19.873], [8.488, 1.53, 17.879], [6.844, 8.214, 23.593], [5.097, 2.639, 21.774], [6.849, 5.404, 23.536], [5.098, 4.11, 23.164], [10.356, 2.376, 18.347], [5.528, 8.616, 18.044], [10.35, 5.404, 23.541], [3.348, 5.406, 23.538], [3.348, 8.215, 23.591], [8.609, 0.108, 21.581], [1.6, 5.358, 21.582], [10.35, 0.153, 23.538], [8.378, 5.291, 19.361], [8.931, 2.712, 15.308], [8.598, 2.636, 21.778], [5.456, 5.908, 17.501], [10.003, 4.034, 19.41], [4.468, 8.069, 15.896], [1.597, 7.886, 21.78], [0.376, 9.043, 19.087], [8.856, 0.813, 16.003], [3.346, 6.775, 22.066], [6.845, 6.775, 22.067], [1.598, 9.36, 23.166], [9.943, 6.688, 19.805], [3.58, 9.104, 19.776], [8.024, 5.081, 15.139], [5.102, 0.112, 21.58], [10.35, 2.963, 23.588], [8.598, 9.359, 23.166], [6.846, 2.965, 23.59], [1.6, 2.636, 21.777], [1.6, 4.109, 23.166], [9.006, 8.426, 18.948], [3.35, 2.964, 23.59], [8.162, 6.864, 17.837], [5.215, 5.28, 19.406], [6.847, 1.526, 22.065], [0.29, 1.235, 19.81], [6.697, 1.332, 20.017], [8.601, 4.11, 23.165], [3.542, 1.89, 17.951], [9.547, 9.813, 14.646], [5.273, 1.46, 14.826], [10.349, 1.523, 22.064], [5.099, 5.36, 21.579], [4.744, 3.441, 18.462], [3.683, 5.501, 13.202], [6.88, 7.152, 13.279], [1.369, 5.431, 18.989], [6.859, 3.982, 19.796], [6.896, 0.677, 15.497], [3.683, 2.22, 12.075], [3.593, 2.015, 15.886], [0.298, 1.393, 16.571], [4.232, 10.205, 14.193], [10.31, 4.447, 16.665], [1.428, 3.164, 15.457], [3.805, 1.17, 9.104], [0.741, 9.502, 13.997], [4.207, 7.892, 13.203], [1.948, 7.149, 17.161], [5.067, 9.619, 11.821]]}, "structure_after_r2SCAN": {"cell_angstrom": [10.5, 10.5, 29.0], "elements": "O O O O O Si Si O Si Si Si Si O O O O O O Si O O O Si O Si Si O Si Si O O O O O O Si O O O O Si O O O O Si Si Si O O O Si Si Si O O O O O O O Si O O O Si O O Si Si O O Hf O O O Hf Hf O O O O Hf O O Hf O O Hf O Hf O O O Hf O O O O O Hf Hf O O O O O O O Hf O O O O O O O Hf Hf Hf Hf O O O O O Hf O O Hf Hf O O Hf Hf O O Hf Hf O Hf Hf O O La Li La O O Li O O O O La Li Li O O La", "tags": "0001110111010010110000111011001110100011000101001010110000100111100011111221121121211121112222111222211222222112111211222111222222121121121112211111111111111111", "positions_angstrom": [[0.65, 7.372, 8.86], [7.923, 1.244, 9.089], [8.606, 9.774, 6.076], [2.26, 2.8, 13.1], [3.02, 0.178, 11.154], [7.781, 6.883, 10.287], [7.054, 9.508, 6.518], [8.474, 5.528, 10.945], [8.024, 2.815, 9.448], [4.064, 8.407, 14.572], [3.577, 5.791, 7.451], [9.523, 8.175, 15.461], [9.646, 9.429, 8.383], [1.666, 3.479, 5.524], [6.624, 7.485, 11.231], [0.365, 2.667, 7.622], [0.446, 5.25, 10.032], [2.635, 5.91, 11.434], [6.63, 6.561, 7.254], [2.725, 1.775, 7.145], [2.504, 6.864, 6.851], [7.392, 6.573, 8.698], [1.243, 2.897, 11.861], [6.168, 5.618, 14.337], [9.776, 4.564, 10.896], [6.426, 0.661, 8.826], [5.437, 0.408, 10.025], [7.022, 4.253, 14.373], [10.016, 9.482, 6.815], [9.395, 3.806, 5.751], [0.051, 3.972, 12.224], [9.006, 7.943, 10.362], [7.29, 3.688, 12.859], [0.58, 0.2, 6.632], [6.736, 2.982, 10.428], [1.262, 1.297, 7.635], [8.175, 3.65, 8.064], [7.003, 2.709, 5.824], [2.113, 3.423, 10.55], [2.463, 8.185, 14.938], [0.353, 3.848, 6.475], [1.536, 0.612, 9.064], [5.041, 6.431, 7.542], [5.917, 1.374, 12.746], [3.737, 4.37, 6.705], [1.806, 6.78, 15.612], [5.783, 1.675, 6.134], [3.136, 2.977, 6.14], [9.356, 3.152, 10.232], [4.432, 2.27, 5.407], [0.697, 1.396, 11.494], [7.929, 3.869, 6.477], [2.064, 5.068, 10.226], [1.483, 0.234, 10.677], [6.676, 9.743, 8.091], [6.801, 7.912, 6.349], [5.627, 1.62, 7.768], [6.175, 0.134, 5.692], [3.879, 5.961, 19.555], [0.434, 5.36, 7.092], [0.163, 8.031, 6.398], [10.264, 8.525, 9.585], [0.654, 9.346, 10.664], [4.747, 3.514, 12.011], [9.252, 8.89, 16.94], [0.928, 6.899, 7.305], [2.892, 5.455, 8.882], [7.207, 5.324, 6.367], [6.199, 2.852, 11.986], [9.239, 3.774, 16.061], [10.711, 7.066, 15.539], [8.296, 3.682, 17.39], [6.835, 6.981, 16.567], [2.05, -0.378, 21.452], [10.795, 7.727, 23.462], [7.203, 6.068, 19.851], [4.099, 7.626, 17.896], [3.798, 1.039, 21.935], [2.275, 5.422, 14.886], [7.728, 8.844, 19.57], [7.299, -0.331, 23.406], [6.288, 3.042, 15.144], [10.796, 6.287, 21.938], [8.083, 7.583, 14.981], [5.767, 0.626, 17.653], [6.019, 9.72, 19.373], [5.546, 7.402, 21.648], [2.211, 2.769, 17.904], [2.25, 9.735, 19.439], [3.027, 9.722, 17.531], [5.547, 8.875, 23.037], [9.058, 4.873, 21.452], [3.797, -0.33, 23.408], [9.044, 7.399, 21.65], [7.104, 2.098, 18.3], [3.707, 0.835, 19.723], [8.9, 1.169, 17.76], [7.293, 7.728, 23.464], [5.546, 2.153, 21.645], [7.298, 4.918, 23.407], [5.547, 3.625, 23.035], [10.773, 1.905, 18.289], [6.012, 8.359, 17.754], [10.8, 4.918, 23.412], [3.797, 4.92, 23.41], [3.798, 7.729, 23.462], [9.058, -0.378, 21.452], [2.049, 4.872, 21.453], [10.799, -0.333, 23.41], [8.803, 4.855, 19.224], [9.451, 2.383, 15.221], [9.047, 2.15, 21.65], [5.618, 5.767, 17.52], [10.376, 3.561, 19.303], [4.848, 7.652, 15.762], [2.046, 7.4, 21.651], [0.698, 8.658, 18.999], [9.261, 0.454, 15.882], [3.795, 6.29, 21.937], [7.294, 6.289, 21.938], [2.047, 8.875, 23.037], [10.342, 6.24, 19.646], [4.076, 8.633, 19.598], [8.441, 4.741, 15.027], [5.552, -0.374, 21.452], [10.799, 2.478, 23.459], [9.047, 8.874, 23.037], [7.295, 2.479, 23.461], [2.05, 2.15, 21.648], [2.049, 3.624, 23.037], [9.336, 8.005, 18.875], [3.799, 2.478, 23.461], [8.474, 6.468, 17.702], [5.639, 4.868, 19.352], [7.296, 1.04, 21.936], [0.762, 0.764, 19.698], [7.078, 0.914, 19.837], [9.05, 3.624, 23.036], [3.932, 1.569, 17.87], [10.017, 9.486, 14.665], [5.651, 1.145, 14.873], [10.798, 1.037, 21.935], [5.548, 4.875, 21.451], [5.126, 3.101, 18.354], [3.913, 5.362, 13.178], [7.178, 6.944, 13.36], [1.769, 4.968, 18.92], [7.277, 3.563, 19.662], [7.337, 0.357, 15.361], [3.667, 1.944, 12.202], [3.897, 1.749, 15.796], [0.75, 0.935, 16.508], [4.558, 9.932, 14.23], [10.708, 4.171, 16.598], [1.746, 2.845, 15.393], [3.754, 1.041, 9.461], [1.565, 9.809, 16.051], [4.387, 7.69, 13.14], [2.348, 6.714, 17.163], [5.16, 9.422, 11.788]]}, "run_times": ["melt and quench of 2 cells with the learned potential PET-MAD, 64 runs (160 atoms): 3,018 to 5,734 s each on 4 vCPUs (AMD EPYC, Intel Xeon).", "r²SCAN relaxation, 128 runs (160 atoms): 147 to 932 s each on 16 vCPUs (AMD EPYC, Intel Xeon).", "HSE06 single point, 4 runs (160 atoms): 391 to 880 s each on 16 vCPUs (AMD EPYC, Intel Xeon)."]}